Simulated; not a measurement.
{"formula": "Ba3PbBr8", "space_group": "I4/mmm", "property": "orbital make-up of the electronic states", "method": {"name": "r²SCAN+rVV10, with Löwdin's projections of the states", "program": "our DFT code", "known_error": "In our tests on 61 crystals, our DFT code and VASP agreed within 0.05 eV on a centre and 1 point on a share nine times in ten, but another choice of orbitals often changes a share by 10 to 60% of itself, and typically moves a centre by 0.1 eV, or by 0.3 for an early metal's d and 0.7 for a metal's p."}, "notes": ["Our DFT code projects the states on free atoms' orbitals, made orthogonal by Löwdin's method, and our own script averages over energy, so counts and shares are approximate.", "A shell's centre is the mean energy of the middle 80% of its filled states, over all its element's atoms, and its marks are the means around their 10% and 90% points. Its count includes its share of the bonds, so a formally empty shell has one too.", "Energies are from the valence-band top, and states are counted down to −17 eV. A shell may have gaps between its marks, so its centre is a mean and needn't be a level. Weight in a distant band can pull a mark far out, and the centre too.", "The shares of the highest filled and the lowest empty state are means over any states that are degenerate with them. Those within 0.3 eV can differ, since a flatter band nearby can outweigh that state.", "The rest of the states lies in shells that aren't named, such as most elements' outer s, or in no orbital, as between the atoms. Most metals' empty p shells aren't projected on, so their neighbours' counts and shares take in part of that weight.", "The empty d shell of Ba is projected on for the shares, and not for the counts.", "The d shell of Ba is wide enough to take in part of the neighbours' states, so its weight in the filled states can be too high.", "These states are calculated without spin–orbit coupling, which would split Ba 5p, Br 4p and Pb 6p.", "The remaining notes are on the crystal's structure and ground state.", "Without spin–orbit coupling, the gap in r²SCAN+rVV10 of a halide of Tl or Pb is typically about 10% too narrow.", "With spin–orbit coupling a gap in r²SCAN+rVV10 is usually too narrow, so it needn't be nearer the real one than the gap without."], "values": {"filled_shells": {"Ba 5p": {"electrons_per_atom": 6.0, "centre_eV": -11.14, "lower_mark_eV": -11.6, "upper_mark_eV": -10.9}, "Pb 6s": {"electrons_per_atom": 2.0, "centre_eV": -6.39, "lower_mark_eV": -6.8, "upper_mark_eV": -1.9}, "Pb 6p": {"electrons_per_atom": 1.3, "centre_eV": null, "lower_mark_eV": null, "upper_mark_eV": -1.3}, "Br 4p": {"electrons_per_atom": 5.7, "centre_eV": -1.14, "lower_mark_eV": -2.2, "upper_mark_eV": -0.3}}, "shares_within_0.3_eV_of_the_valence_band_top_percent": {"Br 4p": 96, "Ba 5d": 2, "Pb 6s": 1, "the rest": 1}, "shares_within_0.3_eV_of_the_conduction_band_bottom_percent": {"Pb 6p": 61, "Ba 5d": 20, "Br 4p": 8, "the rest": 11}, "shares_of_the_highest_filled_state_percent": {"Br 4p": 99, "the rest": 1}, "shares_of_the_lowest_empty_state_percent": {"Pb 6p": 60, "Ba 5d": 25, "Br 4p": 5, "the rest": 11}}, "structure": {"cell": {"a": 7.578, "c": 15.139}, "sites": [["Ba", "2a", 0, 0, 0], ["Ba", "4d", 0, 0.5, 0.25], ["Pb", "2b", 0, 0, 0.5], ["Br", "16m", 0.2442, 0.2442, 0.3776]], "relaxed_in": "r²SCAN+rVV10", "starting_structure": "a calculated one, made by putting other elements into a structure from the Materials Project or the Crystallography Open Database and relaxing it with the learned potential PET-OMat"}, "ground_state": {"method": "r²SCAN+rVV10", "program": "our DFT code", "energy_above_hull_meV_per_atom": 35, "magnetic_order": "none"}, "notes_on_the_results": {"notes": ["Part of Pb 6p lies far down, among the s bands, which pull its lower mark down to −13.4 eV, and can pull its centre too, which comes out at −3.27 eV, so neither is given as a value.", "The highest energy at which Ba 5p holds most of the states is −10.87 eV, and the next band begins 4.05 eV above that."]}, "run_times": {"this_property": ["Our DFT code, r²SCAN+rVV10 single point with density of states, 2 runs (12 atoms, 4×4×4 k-mesh, 8×8×8 k-mesh for the density of states): 20 to 30 s each on 16 vCPUs (Intel Xeon).", "Of these, the runs added for the analysis of the shells (methods run: r²SCAN+rVV10) used 5.3 vCPU-minutes.", "Of these, the runs added for the analysis of the band edges (methods run: r²SCAN+rVV10) used 8.0 vCPU-minutes.", "A calculation may also rest on runs that weren't added for it."]}}